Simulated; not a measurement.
{"formula": "C10H18Cl2N2O4Zn", "space_group": "C2/c", "property": "effective masses", "method": {"name": "r²SCAN+rVV10 without spin–orbit coupling or phonons, as the bare bands' conductivity masses, averaged over each edge's carriers at 300 K", "program": "The DFT code and BoltzTraP2 26.3.1"}, "notes": ["A carrier's mass is the harmonic mean over directions.", "The distance to the next band is the least at one k-point, among the states within 0.1 eV of the edge.", "A density-of-states mass gives the effective density of states at 300 K, and can lie under the conductivity mass where a band isn't parabolic.", "Values are capped at 50 mₑ. A heavier mass is only rough, and the interpolation's noise can make it far too light.", "Coordinates of k are in the reciprocal axes of the conventional cell.", "The remaining notes are on the crystal's structure and ground state.", "In a crystal of molecules, the gap in r²SCAN+rVV10 was typically 35 to 45% narrower than by G₀W₀ in our tests."], "caution": "Some of these results are doubtful; see the notes after them.", "structure": {"cell": {"a": 18.412, "b": 5.903, "c": 13.136, "beta": 105.06}, "sites": [["N", "8f", 0.1054, 0.1571, 0.1472], ["H", "8f", 0.052, 0.0539, 0.9925], ["H", "8f", 0.0587, 0.1109, 0.1711], ["H", "8f", 0.0614, 0.3536, 0.0099], ["H", "8f", 0.1264, 0.3103, 0.1831], ["H", "8f", 0.1626, 0.1388, 0.9287], ["H", "8f", 0.1894, 0.1893, 0.5403], ["H", "8f", 0.1972, 0.3265, 0.0355], ["H", "8f", 0.2037, 0.0179, 0.2489], ["H", "8f", 0.2374, 0.486, 0.3876], ["Zn", "4e", 0, 0.5409, 0.25], ["C", "8f", 0.0887, 0.1907, 0.0308], ["C", "8f", 0.1262, 0.2496, 0.6898], ["C", "8f", 0.1635, 0.0261, 0.6744], ["C", "8f", 0.1661, 0.1694, 0.0117], ["C", "8f", 0.2018, 0.0294, 0.5828], ["O", "8f", 0.0578, 0.2354, 0.6935], ["O", "8f", 0.165, 0.4235, 0.6987], ["Cl", "8f", 0.0722, 0.3163, 0.3731]], "relaxed_in": "r²SCAN+rVV10", "starting_structure": "a measured one from the Crystallography Open Database"}, "values": {"electron_mass_mₑ": 1.9, "electron_masses_by_direction_mₑ": {"at 3° from a": 1.6, "at 3° from the normal to the ab plane": 1.9, "along b": 2.4}, "electron_density_of_states_mass_mₑ": 1.6, "effective_density_of_conduction_states_at_300_K_per_cm3": 5.1e+19, "conduction_bottom_at": "Γ", "distance_to_the_next_conduction_band_eV": 0.05, "hole_mass_mₑ": 3.2, "hole_masses_by_direction_mₑ": {"along b": 1.2, "along c": 13, "normal to the bc plane": "over 50"}, "hole_density_of_states_mass_mₑ": 5.7, "effective_density_of_valence_states_at_300_K_per_cm3": 3.5e+20, "valence_top_at": "near k = (0, 0.49, 0)", "distance_to_the_next_valence_band_eV": 0.0}, "ground_state": {"method": "r²SCAN+rVV10", "program": "dft", "energy_above_hull_meV_per_atom": 120, "magnetic_order": "none"}, "notes_on_the_results": {"notes": ["Holes, whose edge lies at a point near k = (0, 0.49, 0): 1.19 mₑ along b, 12.9 along c and 79 normal to the bc plane, with a harmonic mean of 3.22. Their density-of-states mass, with all bands and valleys, is 5.74 mₑ. At the edge's own wavevector, the next band lies 0.07 eV lower. Among the states within 0.1 eV of the edge, that vertical distance falls to zero."], "on_the_method": {"known_error": "We have no test on crystals of molecules or on bands as narrow as its holes', whose masses depend strongly on the functional, and whose real carriers often hop as small polarons."}}, "run_times": {"this_property": ["r²SCAN+rVV10 single point with band energies, 5 runs (74 atoms, 16 k-points): from 10 s (bands at 17 k-points) to 2.2 min (bands at 320 k-points) on 16 vCPUs, summing to 4.8 min.", "BoltzTraP2, band interpolation and Boltzmann transport (74 atoms, 13 bands, 187 irreducible k-points): 5 s on 4 vCPUs (AMD EPYC).", "Together these used 77 vCPU-minutes."]}}